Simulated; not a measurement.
{"formula": "Ba4BiAsO", "space_group": "I4mm", "property": "dielectric response", "method": {"name": "r²SCAN perturbation theory for the field, and r²SCAN+rVV10 finite displacements for the vibrations, at 0 K", "program": "dft", "known_error": "In our tests against measurements, in r²SCAN, electronic permittivities of main-group and closed-shell compounds were typically 4% too high (65 crystals), and static ones from 20 to 40 were 16% off (20, mostly measured at room temperature)."}, "notes": ["In our tests on crystals that have gaps under 1.5 eV and no Pb or Bi, the electronic permittivity was up to 40% off.", "The indices and the reflectance, at normal incidence, hold well below the gap and above the vibrations, and the polarisability is by Clausius and Mossotti's relation. A single permittivity is a mean over directions, and the single index and the reflectance follow from the mean electronic permittivity. The principal indices are listed lowest first, and the birefringence is their spread.", "Tensors have x along a and y in the plane of a and b, and a Born tensor is that of the atom at its site's listed position, with a row for each direction of the field. An element's sites are numbered in the structure's order.", "The listed frequencies are harmonic, at Γ and transverse, with each degenerate set given once. Stability away from Γ wasn't calculated.", "The static permittivity is for a cell that keeps its shape, so it leaves out any part from a piezoelectric strain.", "The remaining notes are on the crystal's structure and ground state.", "The ground state's two gaps alone don't show whether spin–orbit coupling has inverted the bands.", "Without spin–orbit coupling, the gap in r²SCAN+rVV10 of a compound of Pb, Bi or Po can be far wider than the real one, as it is in PbTe and Bi₂Te₃.", "With spin–orbit coupling a gap in r²SCAN+rVV10 is usually too narrow, unless the bands are inverted, so it needn't be nearer the real one than the gap without."], "caution": "Some of these results are doubtful; see the notes after them.", "structure": {"cell": {"a": 5.169, "c": 18.385}, "sites": [["Ba", "2a", 0, 0, 0], ["Ba", "2a", 0, 0, 0.3566], ["Ba", "4b", 0, 0.5, 0.1608], ["Bi", "2a", 0, 0, 0.8048], ["As", "2a", 0, 0, 0.5341], ["O", "2a", 0, 0, 0.1395]], "relaxed_in": "r²SCAN+rVV10", "starting_structure": "a calculated one, made by putting other elements into a structure from the Materials Project or the Crystallography Open Database and relaxing it with the learned potential PET-OMat"}, "values": {"static_permittivity": 25.9, "electronic_permittivity": 8.17, "ionic_permittivity": 17.7, "refractive_index": 2.86, "principal_refractive_indices": [2.804, 2.885, 2.885], "birefringence": 0.082, "reflectance_below_the_gap": 0.232, "electronic_polarisability_Å3_per_formula_unit": 41.3, "static_permittivity_tensor": [[30.7, 0, 0], [0, 30.7, 0], [0, 0, 16.2]], "electronic_permittivity_tensor": [[8.32, 0, 0], [0, 8.32, 0], [0, 0, 7.86]], "born_charges_e": [{"site": "Ba1", "mean": 2.68, "tensor": [[2.55, 0, 0], [0, 2.55, 0], [0, 0, 2.93]]}, {"site": "Ba2", "mean": 2.36, "tensor": [[2.45, 0, 0], [0, 2.45, 0], [0, 0, 2.2]]}, {"site": "Ba3", "mean": 2.59, "tensor": [[2.78, 0, 0], [0, 2.62, 0], [0, 0, 2.38]]}, {"site": "Bi", "mean": -3.35, "tensor": [[-3.48, 0, 0], [0, -3.48, 0], [0, 0, -3.1]]}, {"site": "As", "mean": -3.67, "tensor": [[-3.54, 0, 0], [0, -3.54, 0], [0, 0, -3.94]]}, {"site": "O", "mean": -3.2, "tensor": [[-3.37, 0, 0], [0, -3.37, 0], [0, 0, -2.85]]}], "infrared_active_frequencies_cm-1": [42, 51, 71, 78, 81, 86, 107, 121, 137, 232, 268], "permittivity_that_each_adds": [5.57, 0.02, 0.62, 0.46, 6.72, 0.85, 0.32, 0.25, 0.69, 1.67, 0.52], "other_optical_frequencies_cm-1": [55], "highest_polar_longitudinal_frequency_cm-1": 297}, "ground_state": {"method": "r²SCAN+rVV10", "program": "dft", "energy_above_hull_meV_per_atom": 0, "magnetic_order": "none"}, "notes_on_the_results": {"notes": ["The least direct gap is only 0.87 eV in r²SCAN+rVV10, whose gaps are usually too narrow, and spin–orbit coupling is left out, so the electronic permittivity and the figures that follow from it may be far off.", "Of the 17.7 that the ions add to the mean permittivity, 6.72 comes from the vibration at 81 cm⁻¹ (kinetic energy 75% As and 24% Ba), 5.57 from that at 42 cm⁻¹ (78% Ba and 20% Bi) and 1.67 from that at 232 cm⁻¹ (91% O). The polar vibrations' mean frequency, weighted by what each adds and taken over inverse squares, is 62 cm⁻¹.", "The lowest optical vibration's kinetic energy is 78% Ba and 20% Bi, and the highest one's 94% O.", "Spin–orbit coupling may invert the bands, and these values, which leave it out, could then be far off."]}, "run_times": {"this_property": ["r²SCAN+rVV10 finite-difference Γ-point phonons with their ground state (7 atoms, 100 k-points): 31 s on 16 vCPUs (AMD EPYC 9R45).", "r²SCAN DFPT permittivity and Born charges with their ground state (7 atoms, 100 k-points, 600-point k-mesh for the density and further k-points of its own for the field's response): 81 s on 16 vCPUs (Intel Xeon Platinum 8175M).", "Together these used 30 vCPU-minutes."]}}